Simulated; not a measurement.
{"formula": "Fe4Co", "space_group": "C2/m", "property": "magnetocrystalline anisotropy and orbital moments", "method": {"name": "r²SCAN with spin–orbit coupling, in the projected form, by second variation, summed by tetrahedra, without the spins' canting", "program": "dft", "known_error": "On 20 ferromagnetic metals in our tests, given their measured structures and orders, it had the measured easy direction for 16 and the anisotropy constant within a factor of two for 10, but another order can reverse its sign. r²SCAN has no unique form for spins that can tilt. On 60 random magnets with small cells, in the DFT code but with smearing, older PAW data and coarser k-meshes, the spin–orbit part in its multicollinear form, which we trust less, differed from the projected form's by a median of 21%, and had the other sign for 6."}, "notes": ["The anisotropy is for 0 K, and includes the dipolar energy. We haven't tested the orbital moments against measurements.", "An element's sites are numbered as they come in the structure.", "The remaining notes are on the crystal's structure and ground state.", "r²SCAN puts the magnetic metals Cr, Fe and Co too low in energy beside many of their compounds, so one that has been made can seem unstable, most of all where that element is among its competing phases.", "r²SCAN can give a metal moments that are too large, or that the real one lacks, and can choose the wrong order."], "caution": "Some of these results are doubtful; see the notes after them.", "structure": {"cell": {"a": 11.688, "b": 4.023, "c": 2.474, "beta": 97.94}, "sites": [["Fe", "4i", 0.1997, 0, 0.8061], ["Fe", "4i", 0.401, 0, 0.6117], ["Co", "2a", 0, 0, 0]], "relaxed_in": "r²SCAN", "starting_structure": "a calculated one from the Alexandria database"}, "values": {"anisotropy_constant_MJ_per_m3": 0.0044, "anisotropy_energy_meV_per_magnetic_atom": 0.0003, "hard_axis": "c", "direction_is_clear_of_the_k_point_error": false, "spin_magnetisation_T": 2.5, "orbital_moments_μB": {"spins along [302]": {"Fe1": 0.05, "Fe2": 0.051, "Co": 0.076}, "spins along b": {"Fe1": 0.05, "Fe2": 0.05, "Co": 0.075}}}, "ground_state": {"method": "r²SCAN", "program": "dft", "energy_above_hull_meV_per_atom": 26, "magnetic_order": "ferromagnetic"}, "notes_on_the_results": {"notes": ["Spin–orbit coupling is added to the collinear state by second variation. In r²SCAN the spin moments within atomic spheres are Fe1 2.76, Fe2 2.80, Co 1.99 μB. The magnetic atoms are taken to be those of Fe1, Fe2 and Co.", "The easiest direction comes out as [302]. Spins along b cost 0.0003 meV per magnetic atom more, and along c, the hardest, 0.0225. The barrier between the first two is K = 0.0044 MJ/m³, to within about 0.0247 from the k-points and how they are summed. K is too near its error, so which direction is easier isn't settled.", "In meV per magnetic atom, the energy along b less that along [302] is made of −0.0037 from spin–orbit coupling in second variation with smearing, +0.0036 from removing the smearing and +0.0004 from the dipolar fields between the atoms (without a sample's shape). Half the change in each element's spin–orbit energy is Fe −0.0078, Co +0.0040. That splits what two elements cause together equally between them, and would add up to the first part if second order were exact. The shares leave out what removing the smearing adds, so they are at best a rough guide to which element causes the anisotropy.", "Orbital moments are means over a site's atoms, projected on orthogonalised (Löwdin) atomic orbitals, in second variation, and positive where parallel to the atom's spin.", "The anisotropy field 2|K|/M would be 0.0044 T and the hardness 0.03, but no field, magnetic hardness or energy product is given as a value, since K's sign isn't settled.", "The dipolar part is summed over the spin density of the run without spin–orbit coupling. It leaves out each atom's field on itself, taking an atom to be all the points that lie nearest to it.", "In its projected form, r²SCAN sees the spin density only along the direction that is being tested, so a tilt of the spins away from that direction has no exchange field. Symmetry lets the spins cant when they lie along some of these directions. The projected form leaves out the energy of that canting, which can exceed the whole anisotropy, and reverse its sign.", "The finest k-mesh has 6,144 points. The directions' energies are summed on it by tetrahedra, which have no smearing but converge more slowly with the k-mesh. The density, the spin and orbital moments and the elements' shares have a Gaussian smearing of 0.1 eV. The PAW data and the cutoff, of 561 eV, are the defaults of the DFT code.", "The remaining notes are on the crystal's structure and ground state.", "The crystal lies 26 meV per atom above another structure of this formula, one from Alexandria in space group I4/mmm."]}, "run_times": {"this_property": ["r²SCAN single point (5 atoms, 768 k-points, spin-polarised): 35 s on 4 vCPUs (Intel Xeon).", "NumPy and SciPy, dipolar sum over the spin density: 4 s on 4 vCPUs (Intel Xeon).", "r²SCAN single point with force-theorem magnetic anisotropy, continued from the converged state (5 atoms, 768 k-points, 6,144-point k-mesh for the non-self-consistent bands, spin-polarised): 5.9 min on 4 vCPUs (Intel Xeon).", "Together these used 26 vCPU-minutes."]}}